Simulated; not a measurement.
{"formula": "C12H12O4", "space_group": "P2_1", "property": "electric field gradients and quadrupole couplings", "method": {"name": "r²SCAN+rVV10", "program": "dft", "known_error": "In our tests on 74 crystals, 83 quadrupole couplings of various elements lay typically 10% from the measured ones, and within 25% four times in five, though small ones can be far off."}, "notes": ["The gradients are for atoms at rest. Vzz is the tensor's principal value of largest size. A coupling is the size of eQVzz/h, for the isotope's tabulated quadrupole moment Q (Stone, IAEA, INDC(NDS)-0833, 2021). A site's number counts its element's sites in the structure's order.", "Our tests had no ²H. Where water or a CH₃, NH₃ or NH₄ group turns, a measured coupling is an average, and can be far smaller.", "The remaining notes are on the crystal's structure and ground state.", "In a crystal of molecules, the gap in r²SCAN+rVV10 was typically 35 to 45% narrower than by G₀W₀ in our tests."], "caution": "Some of these results are doubtful; see the notes after them.", "values": {"sites": {"C1": {"Vzz_1e21_V_per_m2": 2.28, "asymmetry": 0.46}, "C2": {"Vzz_1e21_V_per_m2": 4.93, "asymmetry": 0.27}, "C3": {"Vzz_1e21_V_per_m2": 1.8, "asymmetry": 0.09}, "C4": {"Vzz_1e21_V_per_m2": -3.48, "asymmetry": 0.12}, "C5": {"Vzz_1e21_V_per_m2": -0.58, "asymmetry": 0.51}, "C6": {"Vzz_1e21_V_per_m2": 3.76, "asymmetry": 0.34}, "C7": {"Vzz_1e21_V_per_m2": 2.33, "asymmetry": 0.48}, "C8": {"Vzz_1e21_V_per_m2": 2.67, "asymmetry": 0.24}, "C9": {"Vzz_1e21_V_per_m2": 3.64, "asymmetry": 0.17}, "C10": {"Vzz_1e21_V_per_m2": 3.92, "asymmetry": 0.39}, "C11": {"Vzz_1e21_V_per_m2": 2.65, "asymmetry": 0.18}, "C12": {"Vzz_1e21_V_per_m2": 2.98, "asymmetry": 0.17}, "H1": {"Vzz_1e21_V_per_m2": 2.87, "asymmetry": 0.09, "isotope": "2H", "quadrupole_coupling_size_MHz": 0.198, "highest_NQR_line_MHz": 0.153}, "H2": {"Vzz_1e21_V_per_m2": 2.85, "asymmetry": 0.07, "isotope": "2H", "quadrupole_coupling_size_MHz": 0.197, "highest_NQR_line_MHz": 0.151}, "H3": {"Vzz_1e21_V_per_m2": 2.73, "asymmetry": 0.04, "isotope": "2H", "quadrupole_coupling_size_MHz": 0.188, "highest_NQR_line_MHz": 0.143}, "H4": {"Vzz_1e21_V_per_m2": 2.99, "asymmetry": 0.14, "isotope": "2H", "quadrupole_coupling_size_MHz": 0.207, "highest_NQR_line_MHz": 0.162}, "H5": {"Vzz_1e21_V_per_m2": 2.67, "asymmetry": 0.03, "isotope": "2H", "quadrupole_coupling_size_MHz": 0.184, "highest_NQR_line_MHz": 0.14}, "H6": {"Vzz_1e21_V_per_m2": 2.89, "asymmetry": 0.06, "isotope": "2H", "quadrupole_coupling_size_MHz": 0.2, "highest_NQR_line_MHz": 0.153}, "H7": {"Vzz_1e21_V_per_m2": 2.57, "asymmetry": 0.04, "isotope": "2H", "quadrupole_coupling_size_MHz": 0.178, "highest_NQR_line_MHz": 0.135}, "H8": {"Vzz_1e21_V_per_m2": 3.39, "asymmetry": 0.15, "isotope": "2H", "quadrupole_coupling_size_MHz": 0.234, "highest_NQR_line_MHz": 0.184}, "H9": {"Vzz_1e21_V_per_m2": 2.9, "asymmetry": 0.06, "isotope": "2H", "quadrupole_coupling_size_MHz": 0.201, "highest_NQR_line_MHz": 0.153}, "H10": {"Vzz_1e21_V_per_m2": 3.34, "asymmetry": 0.13, "isotope": "2H", "quadrupole_coupling_size_MHz": 0.231, "highest_NQR_line_MHz": 0.181}, "H11": {"Vzz_1e21_V_per_m2": 2.56, "asymmetry": 0.04, "isotope": "2H", "quadrupole_coupling_size_MHz": 0.177, "highest_NQR_line_MHz": 0.134}, "H12": {"Vzz_1e21_V_per_m2": 2.9, "asymmetry": 0.09, "isotope": "2H", "quadrupole_coupling_size_MHz": 0.2, "highest_NQR_line_MHz": 0.155}, "O1": {"Vzz_1e21_V_per_m2": 15.0, "asymmetry": 0.6, "Vzz_axis": "at 45° to the line to its nearest atom, an H", "isotope": "17O", "quadrupole_coupling_size_MHz": 9.26, "highest_NQR_line_MHz": 2.62}, "O2": {"Vzz_1e21_V_per_m2": -17.0, "asymmetry": 0.04, "Vzz_axis": "at 89° to its shortest bond (to C)", "isotope": "17O", "quadrupole_coupling_size_MHz": 10.5, "highest_NQR_line_MHz": 3.16}, "O3": {"Vzz_1e21_V_per_m2": -16.5, "asymmetry": 0.91, "Vzz_axis": "at 87° to the line to its nearest atom, an H", "isotope": "17O", "quadrupole_coupling_size_MHz": 10.2, "highest_NQR_line_MHz": 2.74}, "O4": {"Vzz_1e21_V_per_m2": -15.5, "asymmetry": 0.98, "isotope": "17O", "quadrupole_coupling_size_MHz": 9.6, "highest_NQR_line_MHz": 2.55}}}, "structure": {"cell": {"a": 6.878, "b": 6.425, "c": 10.669, "beta": 99.62}, "sites": [["C", "2a", 0.0084, 0, 0.195], ["C", "2a", 0.0231, 0.4916, 0.6738], ["C", "2a", 0.0764, 0.004, 0.9268], ["C", "2a", 0.1149, 0.0192, 0.8031], ["C", "2a", 0.1516, 0.9913, 0.4316], ["C", "2a", 0.1876, 0.0367, 0.162], ["C", "2a", 0.2231, 0.0541, 0.0309], ["C", "2a", 0.3028, 0.0777, 0.7821], ["C", "2a", 0.3425, 0.9458, 0.3846], ["C", "2a", 0.3599, 0.075, 0.2676], ["C", "2a", 0.4077, 0.1224, 0.0073], ["C", "2a", 0.4461, 0.1305, 0.8838], ["H", "2a", 0.0685, 0.4532, 0.0586], ["H", "2a", 0.1242, 0.4842, 0.8754], ["H", "2a", 0.1237, 0.8823, 0.505], ["H", "2a", 0.1434, 0.4185, 0.2817], ["H", "2a", 0.1593, 0.1467, 0.4751], ["H", "2a", 0.332, 0.0837, 0.6856], ["H", "2a", 0.3478, 0.7809, 0.3581], ["H", "2a", 0.3746, 0.4818, 0.5498], ["H", "2a", 0.4088, 0.6768, 0.1327], ["H", "2a", 0.4404, 0.3257, 0.3764], ["H", "2a", 0.4986, 0.0324, 0.2378], ["H", "2a", 0.5216, 0.17, 0.0844], ["O", "2a", 0.0213, 0.4834, 0.3011], ["O", "2a", 0.1922, 0.4877, 0.6493], ["O", "2a", 0.3606, 0.294, 0.2933], ["O", "2a", 0.5021, 0.9922, 0.4845]], "relaxed_in": "r²SCAN+rVV10", "starting_structure": "a measured one from the Crystallography Open Database"}, "ground_state": {"method": "r²SCAN+rVV10", "program": "dft", "energy_above_hull_meV_per_atom": 203, "magnetic_order": "none"}, "notes_on_the_results": {"notes": ["By Löwdin's projections, O2's p orbital along the axis of Vzz holds 1.86 electrons, and the two across it 1.45 each on average; O3's p orbital along the axis of Vzz holds 1.91 electrons, and the two across it 1.49 each on average; O4's p orbital along the axis of Vzz holds 1.90 electrons, and the two across it 1.50 each on average. These counts move charge from anions to cations, so they compare only between sites with like neighbours, and to about 0.03 electron. In our tests such counts followed large changes of a gradient, but not always those of about 10%.", "Where the asymmetry is near 1, Vzz's sign and axis say little.", "The remaining notes are on the crystal's structure and ground state.", "Its volume ends 6% smaller than in the measured structure from which it began. The calculation leaves out thermal and zero-point expansion."]}, "run_times": {"this_property": ["r²SCAN+rVV10 single point with electric field gradients (56 atoms, 90 k-points): 32 s on 16 vCPUs (Intel Xeon).", "r²SCAN+rVV10 single point (56 atoms, 90 k-points): 19 s on 16 vCPUs (AMD EPYC).", "Together these used 14 vCPU-minutes."]}}